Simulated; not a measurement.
{"material": "amorphous Al₀.₉Zn₀.₁O₁.₂₄N₀.₁₄ on 4H-SiC", "family": "amorphous insulators on GaN and silicon carbide", "design": {"channel": "4H-SiC", "host": "Al", "guest": "Zn", "share": 0.1, "nitrogen": 0.1}, "what": "one periodic stack of amorphous Al₀.₉Zn₀.₁O₁.₂₄N₀.₁₄ and 4H-SiC(0001), with two interfaces", "formula": "Al44Zn5C120H24N8O71Si120", "method": "Quenched from the melt with the learned potential PET-MAD, and partly relaxed in r²SCAN with the channel's inner planes held. The barriers use this stack's line-up, HSE06 edges for the channel, and dielectric-dependent PBE0 edges for the vibrating glass. The channel is two mirrored halves, whose backs are capped with hydrogen and face each other across a gap.", "check_against_measurements": {"summary": "Barriers for holes were compared with 18 photoemission values from three groups, mostly of simple oxides on GaN. A change of insulator within one group's values was 0.63 eV off, against 1.03 eV for predicting no change, but among the metal oxides alone it was hardly better than predicting no change. Barriers for electrons failed the same check (1.6 eV off, no better than no change), and oxynitrides, the interface's own dipole and the other properties are unchecked.", "properties": {"barrier for holes": {"bar": "missed, with an error in a change of 0.63 eV, where 0.5 was allowed and predicting no change gives 1.03", "least_change_taken_as_resolved": "0.65 eV"}}, "failed": {"barrier for electrons": "an error in a change of 1.63 eV, against a bar of 0.50 and 1.60 for predicting no change"}}, "known_limit": "Against 12 measured cases on GaN and SiC, ten of this method's conduction edges were within about 0.8 eV, as often high as low. MgO's was about 3 eV too low, and that of an oxide of Al and Ti 1.5 eV too high. So a change in the barrier for electrons between insulators was no better than predicting none.", "caveats": ["By our own rule, a cell is partly crystallised if its cations' strongest Bragg peak is over half a perfect crystal's. Glassy ones have 0.15 to 0.4 of it, and some lie between.", "The hybrid's gaps of these glasses can miss those of real films by about 2 eV either way. Silica's is 9.9 eV against a measured 8.9 (Afanas'ev and Stesmans, 2000), and MgO's barriers on GaN are 2.3 eV for holes and 0.1 for electrons, against a measured 1.2 and 2.8 (Supardan and colleagues, 2019)."], "against_photoemission": "This very pair wasn't compared. In the check's Al₂O₃ on 4H-SiC, the insulator's conduction edge over the channel's valence edge is 0.82 eV below one group's measured value, and the barrier for holes is 0.71 eV above one group's measured value. Nitrogen moves the valence edge, and this design may miss by another amount.", "quench_ps": 14.1, "partly_crystallised": false, "strongest_bragg_peak_of_the_cations": 0.3, "barriers_ev": {"electrons": 1.42, "holes": 1.463}, "r2scan_gap_at_one_k_point_ev": 2.193, "largest_force_left_ev_angstrom": 0.091, "structure_from_learned_potential": {"lattice_angstrom": [[9.228, 5.328, 0.0], [-9.228, 5.328, 0.0], [0.0, 0.0, 44.336]], "sites_fractional": [["Si", 0.0077, 0.5079, 0.6185], ["Si", 0.172, 0.8381, 0.6154], ["Si", 0.0048, 0.0028, 0.6174], ["Si", 0.1674, 0.3367, 0.6181], ["Si", 0.3352, 0.6706, 0.6172], ["Si", 0.3398, 0.1731, 0.6184], ["Si", 0.5032, 0.5091, 0.6202], ["Si", 0.6728, 0.8374, 0.6181], ["Si", 0.5041, 0.0009, 0.6168], ["Si", 0.6684, 0.3384, 0.6197], ["Si", 0.8384, 0.6707, 0.6197], ["Si", 0.8382, 0.169, 0.6191], ["C", 0.171, 0.6708, 0.6025], ["C", 0.3396, 0.0061, 0.6034], ["C", 0.171, 0.1708, 0.6046], ["C", 0.3346, 0.5029, 0.6046], ["C", 0.5043, 0.8346, 0.6038], ["C", 0.5036, 0.3407, 0.605], ["C", 0.6712, 0.6706, 0.6047], ["C", 0.8379, 0.0036, 0.604], ["C", 0.6708, 0.1706, 0.6054], ["C", 0.837, 0.5026, 0.6054], ["C", 0.0032, 0.8364, 0.6035], ["C", 0.0012, 0.3368, 0.6044], ["Si", 0.1671, 0.6668, 0.5606], ["Si", 0.3345, 0.0012, 0.5609], ["Si", 0.1675, 0.1674, 0.5614], ["Si", 0.3336, 0.5003, 0.5616], ["Si", 0.5006, 0.8331, 0.561], ["Si", 0.5007, 0.335, 0.5619], ["Si", 0.6674, 0.6671, 0.5618], ["Si", 0.834, 0.0004, 0.5613], ["Si", 0.6676, 0.1678, 0.5618], ["Si", 0.8336, 0.5003, 0.562], ["Si", 0.9997, 0.8334, 0.5611], ["Si", 0.9997, 0.3338, 0.5615], ["C", 0.1667, 0.5, 0.5472], ["C", 0.3333, 0.8333, 0.5472], ["C", 0.1667, 1.0, 0.5472], ["C", 0.3333, 0.3333, 0.5472], ["C", 0.5, 0.6667, 0.5472], ["C", 0.5, 0.1667, 0.5472], ["C", 0.6667, 0.5, 0.5472], ["C", 0.8333, 0.8333, 0.5472], ["C", 0.6667, 1.0, 0.5472], ["C", 0.8333, 0.3333, 0.5472], ["C", 0.0, 0.6667, 0.5472], ["C", 0.0, 0.1667, 0.5472], ["Si", 0.1667, 0.5, 0.5045], ["Si", 0.3333, 0.8333, 0.5045], ["Si", 0.1667, 1.0, 0.5045], ["Si", 0.3333, 0.3333, 0.5045], ["Si", 0.5, 0.6667, 0.5045], ["Si", 0.5, 0.1667, 0.5045], ["Si", 0.6667, 0.5, 0.5045], ["Si", 0.8333, 0.8333, 0.5045], ["Si", 0.6667, 1.0, 0.5045], ["Si", 0.8333, 0.3333, 0.5045], ["Si", 0.0, 0.6667, 0.5045], ["Si", 0.0, 0.1667, 0.5045], ["C", 0.1667, 0.6667, 0.4903], ["C", 0.3333, 0.0, 0.4903], ["C", 0.1667, 0.1667, 0.4903], ["C", 0.3333, 0.5, 0.4903], ["C", 0.5, 0.8333, 0.4903], ["C", 0.5, 0.3333, 0.4903], ["C", 0.6667, 0.6667, 0.4903], ["C", 0.8333, 0.0, 0.4903], ["C", 0.6667, 0.1667, 0.4903], ["C", 0.8333, 0.5, 0.4903], ["C", 0.0, 0.8333, 0.4903], ["C", 0.0, 0.3333, 0.4903], ["Si", 0.1667, 0.6667, 0.4477], ["Si", 0.3333, 0.0, 0.4477], ["Si", 0.1667, 0.1667, 0.4477], ["Si", 0.3333, 0.5, 0.4477], ["Si", 0.5, 0.8333, 0.4477], ["Si", 0.5, 0.3333, 0.4477], ["Si", 0.6667, 0.6667, 0.4477], ["Si", 0.8333, 0.0, 0.4477], ["Si", 0.6667, 0.1667, 0.4477], ["Si", 0.8333, 0.5, 0.4477], ["Si", 0.0, 0.8333, 0.4477], ["Si", 0.0, 0.3333, 0.4477], ["C", 1.0, 0.5, 0.4337], ["C", 0.1667, 0.8333, 0.4337], ["C", 0.0, 0.0, 0.4337], ["C", 0.1667, 0.3333, 0.4337], ["C", 0.3333, 0.6667, 0.4337], ["C", 0.3333, 0.1667, 0.4337], ["C", 0.5, 0.5, 0.4337], ["C", 0.6667, 0.8333, 0.4337], ["C", 0.5, 1.0, 0.4337], ["C", 0.6667, 0.3333, 0.4337], ["C", 0.8333, 0.6667, 0.4337], ["C", 0.8333, 0.1667, 0.4337], ["Si", 1.0, 0.5, 0.3909], ["Si", 0.1667, 0.8333, 0.3909], ["Si", 0.0, 0.0, 0.3909], ["Si", 0.1667, 0.3333, 0.3909], ["Si", 0.3333, 0.6667, 0.3909], ["Si", 0.3333, 0.1667, 0.3909], ["Si", 0.5, 0.5, 0.3909], ["Si", 0.6667, 0.8333, 0.3909], ["Si", 0.5, 1.0, 0.3909], ["Si", 0.6667, 0.3333, 0.3909], ["Si", 0.8333, 0.6667, 0.3909], ["Si", 0.8333, 0.1667, 0.3909], ["C", 0.1667, 0.6667, 0.3767], ["C", 0.3333, 0.0, 0.3767], ["C", 0.1667, 0.1667, 0.3767], ["C", 0.3333, 0.5, 0.3767], ["C", 0.5, 0.8333, 0.3767], ["C", 0.5, 0.3333, 0.3767], ["C", 0.6667, 0.6667, 0.3767], ["C", 0.8333, 0.0, 0.3767], ["C", 0.6667, 0.1667, 0.3767], ["C", 0.8333, 0.5, 0.3767], ["C", 0.0, 0.8333, 0.3767], ["C", 0.0, 0.3333, 0.3767], ["H", 0.1667, 0.6667, 0.3526], ["H", 0.3333, 0.0, 0.3526], ["H", 0.1667, 0.1667, 0.3526], ["H", 0.3333, 0.5, 0.3526], ["H", 0.5, 0.8333, 0.3526], ["H", 0.5, 0.3333, 0.3526], ["H", 0.6667, 0.6667, 0.3526], ["H", 0.8333, 0.0, 0.3526], ["H", 0.6667, 0.1667, 0.3526], ["H", 0.8333, 0.5, 0.3526], ["H", 0.0, 0.8333, 0.3526], ["H", 0.0, 0.3333, 0.3526], ["Si", 0.0037, 0.4993, 0.9994], ["Si", 0.1661, 0.8334, 0.0012], ["Si", 0.0003, 0.0028, 0.0007], ["Si", 0.1645, 0.3314, 0.0014], ["Si", 0.3387, 0.6762, 0.0047], ["Si", 0.3264, 0.1656, 0.0009], ["Si", 0.496, 0.5061, 0.0], ["Si", 0.6632, 0.8316, 0.0011], ["Si", 0.4993, 0.0098, 0.9972], ["Si", 0.6625, 0.3399, 0.9965], ["Si", 0.8356, 0.6703, 0.9994], ["Si", 0.8292, 0.1626, 0.9991], ["C", 0.1649, 0.6672, 0.0148], ["C", 0.3322, 0.0003, 0.0143], ["C", 0.1643, 0.1679, 0.0157], ["C", 0.331, 0.5027, 0.0148], ["C", 0.5043, 0.8443, 0.0152], ["C", 0.4969, 0.337, 0.0127], ["C", 0.6659, 0.6668, 0.0143], ["C", 0.8307, 0.9988, 0.0143], ["C", 0.6666, 0.1732, 0.0116], ["C", 0.8347, 0.5005, 0.0119], ["C", 0.0018, 0.8361, 0.0141], ["C", 0.9962, 0.3311, 0.0135], ["Si", 0.1655, 0.6666, 0.0575], ["Si", 0.3333, 0.9998, 0.0568], ["Si", 0.1661, 0.1666, 0.0575], ["Si", 0.3333, 0.4999, 0.0575], ["Si", 0.5016, 0.8367, 0.0574], ["Si", 0.4999, 0.3343, 0.0562], ["Si", 0.6666, 0.6665, 0.0569], ["Si", 0.8327, 0.9998, 0.0569], ["Si", 0.6665, 0.168, 0.0557], ["Si", 0.8331, 0.4992, 0.0559], ["Si", 0.0005, 0.8339, 0.0569], ["Si", 0.9985, 0.3326, 0.0567], ["C", 0.1667, 0.5, 0.0709], ["C", 0.3333, 0.8333, 0.0709], ["C", 0.1667, 1.0, 0.0709], ["C", 0.3333, 0.3333, 0.0709], ["C", 0.5, 0.6667, 0.0709], ["C", 0.5, 0.1667, 0.0709], ["C", 0.6667, 0.5, 0.0709], ["C", 0.8333, 0.8333, 0.0709], ["C", 0.6667, 1.0, 0.0709], ["C", 0.8333, 0.3333, 0.0709], ["C", 0.0, 0.6667, 0.0709], ["C", 0.0, 0.1667, 0.0709], ["Si", 0.1667, 0.5, 0.1136], ["Si", 0.3333, 0.8333, 0.1136], ["Si", 0.1667, 1.0, 0.1136], ["Si", 0.3333, 0.3333, 0.1136], ["Si", 0.5, 0.6667, 0.1136], ["Si", 0.5, 0.1667, 0.1136], ["Si", 0.6667, 0.5, 0.1136], ["Si", 0.8333, 0.8333, 0.1136], ["Si", 0.6667, 1.0, 0.1136], ["Si", 0.8333, 0.3333, 0.1136], ["Si", 0.0, 0.6667, 0.1136], ["Si", 0.0, 0.1667, 0.1136], ["C", 0.1667, 0.6667, 0.1278], ["C", 0.3333, 0.0, 0.1278], ["C", 0.1667, 0.1667, 0.1278], ["C", 0.3333, 0.5, 0.1278], ["C", 0.5, 0.8333, 0.1278], ["C", 0.5, 0.3333, 0.1278], ["C", 0.6667, 0.6667, 0.1278], ["C", 0.8333, 0.0, 0.1278], ["C", 0.6667, 0.1667, 0.1278], ["C", 0.8333, 0.5, 0.1278], ["C", 0.0, 0.8333, 0.1278], ["C", 0.0, 0.3333, 0.1278], ["Si", 0.1667, 0.6667, 0.1704], ["Si", 0.3333, 0.0, 0.1704], ["Si", 0.1667, 0.1667, 0.1704], ["Si", 0.3333, 0.5, 0.1704], ["Si", 0.5, 0.8333, 0.1704], ["Si", 0.5, 0.3333, 0.1704], ["Si", 0.6667, 0.6667, 0.1704], ["Si", 0.8333, 0.0, 0.1704], ["Si", 0.6667, 0.1667, 0.1704], ["Si", 0.8333, 0.5, 0.1704], ["Si", 0.0, 0.8333, 0.1704], ["Si", 0.0, 0.3333, 0.1704], ["C", 1.0, 0.5, 0.1844], ["C", 0.1667, 0.8333, 0.1844], ["C", 0.0, 0.0, 0.1844], ["C", 0.1667, 0.3333, 0.1844], ["C", 0.3333, 0.6667, 0.1844], ["C", 0.3333, 0.1667, 0.1844], ["C", 0.5, 0.5, 0.1844], ["C", 0.6667, 0.8333, 0.1844], ["C", 0.5, 1.0, 0.1844], ["C", 0.6667, 0.3333, 0.1844], ["C", 0.8333, 0.6667, 0.1844], ["C", 0.8333, 0.1667, 0.1844], ["Si", 1.0, 0.5, 0.2272], ["Si", 0.1667, 0.8333, 0.2272], ["Si", 0.0, 0.0, 0.2272], ["Si", 0.1667, 0.3333, 0.2272], ["Si", 0.3333, 0.6667, 0.2272], ["Si", 0.3333, 0.1667, 0.2272], ["Si", 0.5, 0.5, 0.2272], ["Si", 0.6667, 0.8333, 0.2272], ["Si", 0.5, 1.0, 0.2272], ["Si", 0.6667, 0.3333, 0.2272], ["Si", 0.8333, 0.6667, 0.2272], ["Si", 0.8333, 0.1667, 0.2272], ["C", 0.1667, 0.6667, 0.2414], ["C", 0.3333, 0.0, 0.2414], ["C", 0.1667, 0.1667, 0.2414], ["C", 0.3333, 0.5, 0.2414], ["C", 0.5, 0.8333, 0.2414], ["C", 0.5, 0.3333, 0.2414], ["C", 0.6667, 0.6667, 0.2414], ["C", 0.8333, 0.0, 0.2414], ["C", 0.6667, 0.1667, 0.2414], ["C", 0.8333, 0.5, 0.2414], ["C", 0.0, 0.8333, 0.2414], ["C", 0.0, 0.3333, 0.2414], ["H", 0.1667, 0.6667, 0.2655], ["H", 0.3333, 0.0, 0.2655], ["H", 0.1667, 0.1667, 0.2655], ["H", 0.3333, 0.5, 0.2655], ["H", 0.5, 0.8333, 0.2655], ["H", 0.5, 0.3333, 0.2655], ["H", 0.6667, 0.6667, 0.2655], ["H", 0.8333, 0.0, 0.2655], ["H", 0.6667, 0.1667, 0.2655], ["H", 0.8333, 0.5, 0.2655], ["H", 0.0, 0.8333, 0.2655], ["H", 0.0, 0.3333, 0.2655], ["Al", 0.2399, 0.749, 0.8415], ["O", 0.4507, 0.6584, 0.7565], ["O", 0.8893, 0.5459, 0.7044], ["Al", 0.8101, 0.1583, 0.8375], ["O", 0.2369, 0.6943, 0.8057], ["O", 0.3262, 0.5363, 0.704], ["N", 0.7476, 0.9622, 0.8529], ["O", 0.505, 0.9861, 0.6542], ["O", 0.5546, 0.1434, 0.8802], ["Al", 0.6755, 0.0017, 0.6801], ["O", 0.0187, 0.2586, 0.9149], ["O", 0.685, 0.6793, 0.7004], ["Al", 0.0829, 0.9392, 0.7788], ["Al", 0.172, 0.0493, 0.8349], ["Al", 0.1909, 0.8701, 0.7251], ["Al", 0.3554, 0.9956, 0.8724], ["O", 0.0681, 0.7826, 0.7604], ["N", 0.8514, 0.6776, 0.6581], ["O", 0.1578, 0.3316, 0.7577], ["Al", 0.8947, 0.9443, 0.8767], ["Al", 0.5925, 0.6436, 0.7814], ["Zn", 0.8212, 0.9681, 0.7441], ["Al", 0.5545, 0.3618, 0.7466], ["N", 0.0886, 0.0897, 0.8731], ["O", 0.6116, 0.4634, 0.86], ["O", 0.6439, 0.3549, 0.9593], ["Al", 0.5099, 0.6544, 0.686], ["O", 0.3756, 0.3096, 0.7579], ["O", 0.1809, 0.84, 0.6522], ["O", 0.4864, 0.5234, 0.9619], ["O", 0.1508, 0.5765, 0.8616], ["O", 0.2309, 0.042, 0.7426], ["O", 0.0386, 0.5349, 0.6552], ["Al", 0.4659, 0.6773, 0.9399], ["O", 0.1936, 0.2241, 0.8132], ["O", 0.1507, 0.3403, 0.6551], ["O", 0.3291, 0.6744, 0.6552], ["Al", 0.7635, 0.5769, 0.8843], ["O", 0.8492, 0.9591, 0.9151], ["Al", 0.1963, 0.1922, 0.7397], ["O", 0.5314, 0.3057, 0.8114], ["N", 0.2646, 0.5809, 0.9201], ["O", 0.0125, 0.0053, 0.6551], ["O", 0.3516, 0.6986, 0.968], ["O", 0.2634, 0.3728, 0.88], ["O", 0.1296, 0.5595, 0.7482], ["O", 0.1473, 0.1682, 0.7009], ["Al", 0.2863, 0.5512, 0.8795], ["O", 0.5417, 0.1909, 0.7555], ["Al", 0.1885, 0.7171, 0.7711], ["Al", 0.1806, 0.0374, 0.6792], ["O", 0.6575, 0.5222, 0.7677], ["Al", 0.2931, 0.2084, 0.8895], ["N", 0.3439, 0.8714, 0.7513], ["Zn", 0.6321, 0.9792, 0.9405], ["O", 0.8673, 0.7627, 0.8721], ["O", 0.5473, 0.8202, 0.9119], ["O", 0.8314, 0.3253, 0.7491], ["Al", 0.1779, 0.5025, 0.6772], ["O", 0.1559, 0.3193, 0.9649], ["O", 0.6533, 0.3378, 0.6567], ["N", 0.9849, 0.9108, 0.8156], ["Al", 0.7196, 0.5238, 0.6869], ["Al", 0.8499, 0.8367, 0.6812], ["O", 0.3416, 0.1684, 0.6557], ["O", 0.5718, 0.3621, 0.7069], ["Al", 0.8024, 0.8952, 0.8129], ["O", 0.9984, 0.0084, 0.9642], ["Zn", 0.5563, 0.1942, 0.9217], ["Al", 0.95, 0.106, 0.9398], ["Al", 0.9835, 0.7701, 0.8406], ["Al", 0.6803, 0.1677, 0.739], ["Al", 0.3118, 0.0039, 0.9464], ["N", 0.1762, 0.8744, 0.8514], ["O", 0.864, 0.4915, 0.8884], ["O", 0.5033, 0.531, 0.6566], ["O", 0.4401, 0.5002, 0.8072], ["O", 0.1819, 0.8244, 0.9618], ["O", 0.0486, 0.5109, 0.9614], ["Al", 0.4906, 0.8379, 0.7418], ["Al", 0.1999, 0.6762, 0.9465], ["O", 0.6413, 0.1366, 0.6994], ["O", 0.5097, 0.8299, 0.6995], ["O", 0.6546, 0.9992, 0.7494], ["O", 0.6418, 0.8135, 0.9638], ["O", 0.2939, 0.0213, 0.9085], ["Al", 0.2698, 0.5135, 0.7434], ["Al", 0.1206, 0.4116, 0.9373], ["O", 0.9129, 0.5825, 0.8295], ["O", 0.8429, 0.0036, 0.6998], ["O", 0.0408, 0.8645, 0.6985], ["O", 0.6717, 0.5979, 0.9155], ["Al", 0.005, 0.1962, 0.6828], ["O", 0.4667, 0.648, 0.8643], ["Al", 0.0753, 0.2512, 0.8763], ["O", 0.3052, 0.1431, 0.965], ["Al", 0.3761, 0.3157, 0.7991], ["O", 0.0316, 0.3655, 0.7011], ["O", 0.8815, 0.1231, 0.8043], ["O", 0.9682, 0.3003, 0.8559], ["Al", 0.9385, 0.459, 0.856], ["O", 0.7475, 0.289, 0.8368], ["O", 0.0273, 0.0641, 0.7616], ["Al", 0.0202, 0.6869, 0.6778], ["Al", 0.5664, 0.4455, 0.9377], ["Zn", 0.7397, 0.4728, 0.8036], ["O", 0.2661, 0.039, 0.7977], ["Zn", 0.7987, 0.7851, 0.9374], ["Al", 0.5623, 0.8436, 0.8713], ["O", 0.3592, 0.1653, 0.8558], ["O", 0.7341, 0.8293, 0.775], ["O", 0.1857, 0.7251, 0.6994], ["O", 0.8428, 0.6756, 0.9637], ["Al", 0.3723, 0.0452, 0.7664], ["Al", 0.3431, 0.8478, 0.6766], ["Al", 0.5404, 0.5646, 0.841], ["O", 0.682, 0.7006, 0.8208], ["Al", 0.0549, 0.2066, 0.7882], ["O", 0.8262, 0.1416, 0.9615], ["Al", 0.5172, 0.1934, 0.6831], ["Al", 0.9627, 0.4518, 0.7262], ["N", 0.4903, 0.0229, 0.9578], ["Al", 0.5726, 0.2741, 0.8494], ["O", 0.338, 0.0098, 0.6947], ["O", 0.4448, 0.3059, 0.9147], ["O", 0.6813, 0.8491, 0.6558], ["O", 0.8408, 0.1533, 0.6565], ["O", 0.4128, 0.8657, 0.861]]}, "structure_after_r2scan": {"lattice_angstrom": [[9.228, 5.328, 0.0], [-9.228, 5.328, 0.0], [0.0, 0.0, 44.336]], "sites_fractional": [["Si", 0.0051, 0.5036, 0.6182], ["Si", 0.1693, 0.8346, 0.6155], ["Si", 0.0026, 0.999, 0.6174], ["Si", 0.1654, 0.3328, 0.618], ["Si", 0.3327, 0.6667, 0.6171], ["Si", 0.3374, 0.1686, 0.6185], ["Si", 0.5003, 0.5051, 0.6199], ["Si", 0.6707, 0.8336, 0.618], ["Si", 0.5015, 0.997, 0.6169], ["Si", 0.6661, 0.3344, 0.6196], ["Si", 0.8357, 0.6661, 0.6196], ["Si", 0.836, 0.1648, 0.6191], ["C", 0.1688, 0.6679, 0.6024], ["C", 0.3373, 0.0023, 0.6033], ["C", 0.1691, 0.1674, 0.6046], ["C", 0.3323, 0.4995, 0.6043], ["C", 0.5022, 0.8313, 0.6037], ["C", 0.5013, 0.337, 0.605], ["C", 0.669, 0.6671, 0.6045], ["C", 0.8361, 0.0002, 0.6038], ["C", 0.6686, 0.167, 0.6054], ["C", 0.8347, 0.4988, 0.6051], ["C", 0.0008, 0.8329, 0.6034], ["C", 0.9992, 0.3332, 0.6043], ["Si", 0.1669, 0.6665, 0.5607], ["Si", 0.3343, 0.0007, 0.561], ["Si", 0.1672, 0.1669, 0.5616], ["Si", 0.3331, 0.4998, 0.5616], ["Si", 0.5003, 0.8325, 0.5612], ["Si", 0.5002, 0.3344, 0.562], ["Si", 0.6672, 0.6666, 0.5619], ["Si", 0.8338, 0.9999, 0.5613], ["Si", 0.6674, 0.1672, 0.5619], ["Si", 0.8333, 0.4996, 0.562], ["Si", 0.9994, 0.8329, 0.5612], ["Si", 0.9993, 0.3332, 0.5616], ["C", 0.1667, 0.5, 0.5472], ["C", 0.3333, 0.8333, 0.5472], ["C", 0.1667, 1.0, 0.5472], ["C", 0.3333, 0.3333, 0.5472], ["C", 0.5, 0.6667, 0.5472], ["C", 0.5, 0.1667, 0.5472], ["C", 0.6667, 0.5, 0.5472], ["C", 0.8333, 0.8333, 0.5472], ["C", 0.6667, 1.0, 0.5472], ["C", 0.8333, 0.3333, 0.5472], ["C", 0.0, 0.6667, 0.5472], ["C", 0.0, 0.1667, 0.5472], ["Si", 0.1667, 0.5, 0.5045], ["Si", 0.3333, 0.8333, 0.5045], ["Si", 0.1667, 1.0, 0.5045], ["Si", 0.3333, 0.3333, 0.5045], ["Si", 0.5, 0.6667, 0.5045], ["Si", 0.5, 0.1667, 0.5045], ["Si", 0.6667, 0.5, 0.5045], ["Si", 0.8333, 0.8333, 0.5045], ["Si", 0.6667, 1.0, 0.5045], ["Si", 0.8333, 0.3333, 0.5045], ["Si", 0.0, 0.6667, 0.5045], ["Si", 0.0, 0.1667, 0.5045], ["C", 0.1667, 0.6667, 0.4903], ["C", 0.3333, 0.0, 0.4903], ["C", 0.1667, 0.1667, 0.4903], ["C", 0.3333, 0.5, 0.4903], ["C", 0.5, 0.8333, 0.4903], ["C", 0.5, 0.3333, 0.4903], ["C", 0.6667, 0.6667, 0.4903], ["C", 0.8333, 0.0, 0.4903], ["C", 0.6667, 0.1667, 0.4903], ["C", 0.8333, 0.5, 0.4903], ["C", 0.0, 0.8333, 0.4903], ["C", 0.0, 0.3333, 0.4903], ["Si", 0.1667, 0.6667, 0.4477], ["Si", 0.3333, 0.0, 0.4477], ["Si", 0.1667, 0.1667, 0.4477], ["Si", 0.3333, 0.5, 0.4477], ["Si", 0.5, 0.8333, 0.4477], ["Si", 0.5, 0.3333, 0.4477], ["Si", 0.6667, 0.6667, 0.4477], ["Si", 0.8333, 0.0, 0.4477], ["Si", 0.6667, 0.1667, 0.4477], ["Si", 0.8333, 0.5, 0.4477], ["Si", 0.0, 0.8333, 0.4477], ["Si", 0.0, 0.3333, 0.4477], ["C", 1.0, 0.5, 0.4337], ["C", 0.1667, 0.8333, 0.4337], ["C", 0.0, 0.0, 0.4337], ["C", 0.1667, 0.3333, 0.4337], ["C", 0.3333, 0.6667, 0.4337], ["C", 0.3333, 0.1667, 0.4337], ["C", 0.5, 0.5, 0.4337], ["C", 0.6667, 0.8333, 0.4337], ["C", 0.5, 1.0, 0.4337], ["C", 0.6667, 0.3333, 0.4337], ["C", 0.8333, 0.6667, 0.4337], ["C", 0.8333, 0.1667, 0.4337], ["Si", 1.0, 0.5, 0.3909], ["Si", 0.1667, 0.8333, 0.3909], ["Si", 0.0, 0.0, 0.3909], ["Si", 0.1667, 0.3333, 0.3909], ["Si", 0.3333, 0.6667, 0.3909], ["Si", 0.3333, 0.1667, 0.3909], ["Si", 0.5, 0.5, 0.3909], ["Si", 0.6667, 0.8333, 0.3909], ["Si", 0.5, 1.0, 0.3909], ["Si", 0.6667, 0.3333, 0.3909], ["Si", 0.8333, 0.6667, 0.3909], ["Si", 0.8333, 0.1667, 0.3909], ["C", 0.1667, 0.6667, 0.3767], ["C", 0.3333, 0.0, 0.3767], ["C", 0.1667, 0.1667, 0.3767], ["C", 0.3333, 0.5, 0.3767], ["C", 0.5, 0.8333, 0.3767], ["C", 0.5, 0.3333, 0.3767], ["C", 0.6667, 0.6667, 0.3767], ["C", 0.8333, 0.0, 0.3767], ["C", 0.6667, 0.1667, 0.3767], ["C", 0.8333, 0.5, 0.3767], ["C", 0.0, 0.8333, 0.3767], ["C", 0.0, 0.3333, 0.3767], ["H", 0.1667, 0.6667, 0.3526], ["H", 0.3333, 0.0, 0.3526], ["H", 0.1667, 0.1667, 0.3526], ["H", 0.3333, 0.5, 0.3526], ["H", 0.5, 0.8333, 0.3526], ["H", 0.5, 0.3333, 0.3526], ["H", 0.6667, 0.6667, 0.3526], ["H", 0.8333, 0.0, 0.3526], ["H", 0.6667, 0.1667, 0.3526], ["H", 0.8333, 0.5, 0.3526], ["H", 0.0, 0.8333, 0.3526], ["H", 0.0, 0.3333, 0.3526], ["Si", 0.0016, 0.4958, 0.9993], ["Si", 0.1645, 0.8296, 0.001], ["Si", 0.9994, 0.0004, 0.0004], ["Si", 0.1645, 0.3297, 0.0014], ["Si", 0.3368, 0.6727, 0.0044], ["Si", 0.3246, 0.1622, 0.0007], ["Si", 0.4944, 0.5022, 1.0], ["Si", 0.6616, 0.8278, 0.0009], ["Si", 0.4984, 0.0067, 0.997], ["Si", 0.6611, 0.337, 0.9965], ["Si", 0.8351, 0.6676, 0.9991], ["Si", 0.8282, 0.1591, 0.9988], ["C", 0.1635, 0.664, 0.0148], ["C", 0.3311, 0.9974, 0.0142], ["C", 0.1636, 0.1657, 0.0157], ["C", 0.3306, 0.5009, 0.015], ["C", 0.5026, 0.8409, 0.015], ["C", 0.495, 0.3336, 0.0128], ["C", 0.6649, 0.6635, 0.0142], ["C", 0.8294, 0.9957, 0.0142], ["C", 0.6659, 0.1707, 0.0115], ["C", 0.8335, 0.498, 0.012], ["C", 0.0009, 0.8338, 0.014], ["C", 0.9951, 0.3282, 0.0135], ["Si", 0.1653, 0.6661, 0.0574], ["Si", 0.3332, 0.9992, 0.0567], ["Si", 0.166, 0.1662, 0.0573], ["Si", 0.3332, 0.4997, 0.0574], ["Si", 0.5014, 0.8363, 0.0571], ["Si", 0.4994, 0.3337, 0.0561], ["Si", 0.6664, 0.6659, 0.0567], ["Si", 0.8324, 0.9992, 0.0567], ["Si", 0.6664, 0.1675, 0.0555], ["Si", 0.8332, 0.4989, 0.0558], ["Si", 0.0005, 0.8338, 0.0567], ["Si", 0.9982, 0.3319, 0.0565], ["C", 0.1667, 0.5, 0.0709], ["C", 0.3333, 0.8333, 0.0709], ["C", 0.1667, 1.0, 0.0709], ["C", 0.3333, 0.3333, 0.0709], ["C", 0.5, 0.6667, 0.0709], ["C", 0.5, 0.1667, 0.0709], ["C", 0.6667, 0.5, 0.0709], ["C", 0.8333, 0.8333, 0.0709], ["C", 0.6667, 1.0, 0.0709], ["C", 0.8333, 0.3333, 0.0709], ["C", 0.0, 0.6667, 0.0709], ["C", 0.0, 0.1667, 0.0709], ["Si", 0.1667, 0.5, 0.1136], ["Si", 0.3333, 0.8333, 0.1136], ["Si", 0.1667, 1.0, 0.1136], ["Si", 0.3333, 0.3333, 0.1136], ["Si", 0.5, 0.6667, 0.1136], ["Si", 0.5, 0.1667, 0.1136], ["Si", 0.6667, 0.5, 0.1136], ["Si", 0.8333, 0.8333, 0.1136], ["Si", 0.6667, 1.0, 0.1136], ["Si", 0.8333, 0.3333, 0.1136], ["Si", 0.0, 0.6667, 0.1136], ["Si", 0.0, 0.1667, 0.1136], ["C", 0.1667, 0.6667, 0.1278], ["C", 0.3333, 0.0, 0.1278], ["C", 0.1667, 0.1667, 0.1278], ["C", 0.3333, 0.5, 0.1278], ["C", 0.5, 0.8333, 0.1278], ["C", 0.5, 0.3333, 0.1278], ["C", 0.6667, 0.6667, 0.1278], ["C", 0.8333, 0.0, 0.1278], ["C", 0.6667, 0.1667, 0.1278], ["C", 0.8333, 0.5, 0.1278], ["C", 0.0, 0.8333, 0.1278], ["C", 0.0, 0.3333, 0.1278], ["Si", 0.1667, 0.6667, 0.1704], ["Si", 0.3333, 0.0, 0.1704], ["Si", 0.1667, 0.1667, 0.1704], ["Si", 0.3333, 0.5, 0.1704], ["Si", 0.5, 0.8333, 0.1704], ["Si", 0.5, 0.3333, 0.1704], ["Si", 0.6667, 0.6667, 0.1704], ["Si", 0.8333, 0.0, 0.1704], ["Si", 0.6667, 0.1667, 0.1704], ["Si", 0.8333, 0.5, 0.1704], ["Si", 0.0, 0.8333, 0.1704], ["Si", 0.0, 0.3333, 0.1704], ["C", 1.0, 0.5, 0.1844], ["C", 0.1667, 0.8333, 0.1844], ["C", 0.0, 0.0, 0.1844], ["C", 0.1667, 0.3333, 0.1844], ["C", 0.3333, 0.6667, 0.1844], ["C", 0.3333, 0.1667, 0.1844], ["C", 0.5, 0.5, 0.1844], ["C", 0.6667, 0.8333, 0.1844], ["C", 0.5, 1.0, 0.1844], ["C", 0.6667, 0.3333, 0.1844], ["C", 0.8333, 0.6667, 0.1844], ["C", 0.8333, 0.1667, 0.1844], ["Si", 1.0, 0.5, 0.2272], ["Si", 0.1667, 0.8333, 0.2272], ["Si", 0.0, 0.0, 0.2272], ["Si", 0.1667, 0.3333, 0.2272], ["Si", 0.3333, 0.6667, 0.2272], ["Si", 0.3333, 0.1667, 0.2272], ["Si", 0.5, 0.5, 0.2272], ["Si", 0.6667, 0.8333, 0.2272], ["Si", 0.5, 1.0, 0.2272], ["Si", 0.6667, 0.3333, 0.2272], ["Si", 0.8333, 0.6667, 0.2272], ["Si", 0.8333, 0.1667, 0.2272], ["C", 0.1667, 0.6667, 0.2414], ["C", 0.3333, 0.0, 0.2414], ["C", 0.1667, 0.1667, 0.2414], ["C", 0.3333, 0.5, 0.2414], ["C", 0.5, 0.8333, 0.2414], ["C", 0.5, 0.3333, 0.2414], ["C", 0.6667, 0.6667, 0.2414], ["C", 0.8333, 0.0, 0.2414], ["C", 0.6667, 0.1667, 0.2414], ["C", 0.8333, 0.5, 0.2414], ["C", 0.0, 0.8333, 0.2414], ["C", 0.0, 0.3333, 0.2414], ["H", 0.1667, 0.6667, 0.2655], ["H", 0.3333, 0.0, 0.2655], ["H", 0.1667, 0.1667, 0.2655], ["H", 0.3333, 0.5, 0.2655], ["H", 0.5, 0.8333, 0.2655], ["H", 0.5, 0.3333, 0.2655], ["H", 0.6667, 0.6667, 0.2655], ["H", 0.8333, 0.0, 0.2655], ["H", 0.6667, 0.1667, 0.2655], ["H", 0.8333, 0.5, 0.2655], ["H", 0.0, 0.8333, 0.2655], ["H", 0.0, 0.3333, 0.2655], ["Al", 0.2307, 0.7288, 0.8417], ["O", 0.4436, 0.641, 0.7562], ["O", 0.884, 0.5333, 0.704], ["Al", 0.8019, 0.1381, 0.8374], ["O", 0.2306, 0.6775, 0.8057], ["O", 0.3195, 0.5246, 0.7037], ["N", 0.7398, 0.9431, 0.8527], ["O", 0.5012, 0.981, 0.6543], ["O", 0.5463, 0.125, 0.8798], ["Al", 0.6741, 0.9923, 0.68], ["O", 0.0135, 0.2446, 0.9153], ["O", 0.6782, 0.667, 0.7002], ["Al", 0.0752, 0.92, 0.7786], ["Al", 0.1646, 0.0301, 0.8347], ["Al", 0.184, 0.8541, 0.7251], ["Al", 0.3463, 0.9764, 0.8722], ["O", 0.0609, 0.764, 0.7601], ["N", 0.8464, 0.6686, 0.6581], ["O", 0.1503, 0.3139, 0.7576], ["Al", 0.8864, 0.9251, 0.8764], ["Al", 0.585, 0.6259, 0.7814], ["Zn", 0.8146, 0.9526, 0.7442], ["Al", 0.5469, 0.3449, 0.7464], ["N", 0.0805, 0.0708, 0.8733], ["O", 0.6045, 0.4454, 0.8596], ["O", 0.64, 0.3492, 0.9597], ["Al", 0.5031, 0.6414, 0.6863], ["O", 0.368, 0.2912, 0.7579], ["O", 0.1761, 0.8362, 0.6524], ["O", 0.4817, 0.5149, 0.9616], ["O", 0.1423, 0.5559, 0.8613], ["O", 0.2228, 0.024, 0.7429], ["O", 0.0343, 0.5278, 0.6549], ["Al", 0.4566, 0.6635, 0.9399], ["O", 0.1859, 0.2041, 0.813], ["O", 0.1482, 0.3338, 0.655], ["O", 0.3247, 0.668, 0.6549], ["Al", 0.7555, 0.5572, 0.8842], ["O", 0.8398, 0.9423, 0.9147], ["Al", 0.1889, 0.1743, 0.7397], ["O", 0.5233, 0.2855, 0.8111], ["N", 0.2577, 0.5685, 0.92], ["O", 0.0098, 0.999, 0.6551], ["O", 0.348, 0.6934, 0.9677], ["O", 0.2556, 0.3549, 0.8801], ["O", 0.1232, 0.5434, 0.7478], ["O", 0.1444, 0.1558, 0.7007], ["Al", 0.2785, 0.5332, 0.8796], ["O", 0.5333, 0.1735, 0.7549], ["Al", 0.1824, 0.7003, 0.771], ["Al", 0.1774, 0.0239, 0.6788], ["O", 0.6495, 0.5042, 0.7678], ["Al", 0.284, 0.1875, 0.8896], ["N", 0.3371, 0.8546, 0.7511], ["Zn", 0.6216, 0.9641, 0.9405], ["O", 0.8598, 0.7433, 0.872], ["O", 0.5394, 0.8045, 0.9118], ["O", 0.8236, 0.3124, 0.749], ["Al", 0.1716, 0.4943, 0.6772], ["O", 0.1611, 0.321, 0.9652], ["O", 0.6506, 0.3316, 0.6567], ["N", 0.977, 0.8912, 0.8155], ["Al", 0.7144, 0.5112, 0.6867], ["Al", 0.8431, 0.8256, 0.6813], ["O", 0.3385, 0.1583, 0.6556], ["O", 0.5665, 0.3493, 0.7068], ["Al", 0.7948, 0.8767, 0.8126], ["O", 0.9971, 0.0046, 0.964], ["Zn", 0.552, 0.1791, 0.9212], ["Al", 0.9383, 0.0896, 0.9391], ["Al", 0.9755, 0.7503, 0.8404], ["Al", 0.6741, 0.153, 0.739], ["Al", 0.3067, 0.9967, 0.9463], ["N", 0.1672, 0.8543, 0.8518], ["O", 0.8535, 0.4693, 0.8882], ["O", 0.4986, 0.5246, 0.6561], ["O", 0.432, 0.4812, 0.8072], ["O", 0.1794, 0.8174, 0.9618], ["O", 0.0435, 0.5041, 0.9613], ["Al", 0.4846, 0.822, 0.7417], ["Al", 0.1954, 0.6672, 0.946], ["O", 0.6389, 0.1258, 0.6993], ["O", 0.5047, 0.818, 0.6992], ["O", 0.6483, 0.9843, 0.7491], ["O", 0.6372, 0.8055, 0.9637], ["O", 0.2856, 0.0063, 0.9083], ["Al", 0.2621, 0.4961, 0.7432], ["Al", 0.1128, 0.3997, 0.9374], ["O", 0.9055, 0.5625, 0.8293], ["O", 0.8385, 0.9922, 0.6998], ["O", 0.0358, 0.852, 0.6984], ["O", 0.6644, 0.5802, 0.9153], ["Al", 0.0035, 0.1852, 0.6823], ["O", 0.4593, 0.63, 0.8645], ["Al", 0.0678, 0.233, 0.8766], ["O", 0.3017, 0.1362, 0.965], ["Al", 0.3688, 0.2973, 0.7991], ["O", 0.0254, 0.3534, 0.7007], ["O", 0.874, 0.1038, 0.8042], ["O", 0.9591, 0.2794, 0.856], ["Al", 0.9284, 0.4373, 0.8557], ["O", 0.739, 0.2689, 0.8365], ["O", 0.0201, 0.0459, 0.7616], ["Al", 0.0146, 0.6768, 0.6777], ["Al", 0.5559, 0.4294, 0.9376], ["Zn", 0.7314, 0.4523, 0.8035], ["O", 0.2579, 0.0186, 0.7977], ["Zn", 0.7876, 0.7678, 0.9367], ["Al", 0.5544, 0.8258, 0.8712], ["O", 0.3503, 0.1454, 0.8556], ["O", 0.7263, 0.8116, 0.7747], ["O", 0.1803, 0.7123, 0.6988], ["O", 0.8448, 0.672, 0.9634], ["Al", 0.365, 0.0278, 0.7664], ["Al", 0.3408, 0.8381, 0.6769], ["Al", 0.5319, 0.5465, 0.8409], ["O", 0.6725, 0.6828, 0.8206], ["Al", 0.0476, 0.1881, 0.7881], ["O", 0.8227, 0.1337, 0.9614], ["Al", 0.5138, 0.1815, 0.6828], ["Al", 0.9555, 0.4378, 0.726], ["N", 0.488, 0.0191, 0.9573], ["Al", 0.5641, 0.2551, 0.8491], ["O", 0.3346, 0.9985, 0.6949], ["O", 0.4391, 0.2887, 0.9142], ["O", 0.6797, 0.8433, 0.6555], ["O", 0.8385, 0.1454, 0.6564], ["O", 0.4045, 0.847, 0.8611]]}, "definitions": "The barrier for holes is the channel's valence edge less the insulator's, and that for electrons is the insulator's conduction edge less the channel's. By our own rule, the glass's valence edge passes over one filled level for every 20 anions, which in oxides usually puts it 0.2 to 0.7 eV under the highest, and with nitrogen can put it further. Its conduction edge passes over up to as many empty levels that are spread over fewer than ten atoms.", "run_times": ["r²SCAN and HSE06 on the channel's crystal (8 atoms): 8 s on 16 vCPUs (Intel Xeon).", "melt, quench and vibrations of the glass with PET-MAD, 6 runs (124 atoms): 5,205 to 5,623 s each on 4 vCPUs (AMD EPYC).", "r²SCAN relaxation of the glass in the DFT code, 6 runs (124 atoms): 163 to 398 s each on 16 vCPUs (Intel Xeon).", "levels of the glass in the DFT code, once with HSE06 and twice with dielectric-dependent PBE0, 6 runs (124 atoms): 211 to 761 s each on 16 vCPUs (Intel Xeon).", "melt and quench of the insulator on the channel with PET-MAD, 10 runs (296 atoms): 1,237 to 4,308 s each on 16 vCPUs (AMD EPYC).", "r²SCAN relaxation of the stack in the DFT code, 10 runs (392 atoms): 179 to 520 s each on 16 vCPUs (Intel Xeon)."]}